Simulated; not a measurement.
{"title": "A matched pair for the selective deposition of Mo: MoCl₅, with SiMe₂(nBu)(NMe₂) as the inhibitor, on Mo(110) and on SiO₂", "precursor": "MoCl₅ [molybdenum pentachloride]", "inhibitor": "SiMe₂(nBu)(NMe₂) [butyl(dimethylamino)dimethylsilane]", "co-reactant": "H₂ [hydrogen]", "series": ["Selective deposition: MoCl₅ [molybdenum pentachloride], after each inhibitor, on two surfaces. The first is bare Mo(110), and the second is amorphous SiO₂ with 4.1 OH per nm²"], "method": "Plane-wave PAW DFT, on periodic slabs. Learned potentials quenched any glass and proposed the poses and paths, and r²SCAN+rVV10 refined the lowest, so it gives the structures, bond lengths and charges. The other functionals' energies are single points on those structures, with hybrids only where the slab has a gap. A lower pose or path may exist, and only a few sorts of first reaction were searched. On a layer those were up to three sorts at what is left of the surface, and one attack on the inhibitor.", "known_errors": "Such calculations failed our test of whether they predict a measured selectivity. A kinetic rule, which we fixed beforehand, turned their energies into a call of growth on one surface, on the other, or with no selectivity. It was right for 22 of 50 published cases (44%), where always saying “no selectivity” is right for 25. Of the 25 selective cases it got 6 and had 3 backwards, and it called 9 of the other 25 selective. Where all the functionals agreed it was right for 19 of 38. On 24 further cases it got 11, as does that same guess. This tests the slabs, the energies and that rule together, and says nothing of any one energy's accuracy. The simpler comparisons of rates that are given here weren't tested themselves, and neither they nor the methods' agreement should be read as a forecast of whether or where a film grows. Each surface is one small, ideal patch, which is taken to stay as it is. A rate is that of the most reactive site that was found, however scarce, so a face with few such sites can seem as reactive as one with many. Steps, grain boundaries, dirt, later reactions, the precursor's decomposition in the gas and the growth of nuclei are left out, so a ratio of first steps' rates isn't a film's selectivity. This method's transition states missed our check against measurements: r²SCAN+rVV10 put 18 of 19, mostly of small molecules on silicon and metals, lower against the gas than experiments do, and was off by 0.38 eV on average (76% of their mean size, or 3.7 decades in a rate at 250 °C), and rev-vdW-DF2 by 0.30 eV (59%). A second check judged r²SCAN+rVV10's mean errors by pass marks that we fixed beforehand. Its measurements are mostly of small molecules, and its desorptions mostly of weakly bound ones, near 200 K. The 55 free-energy barriers to desorption from metals were 22% off, mostly too high, which passes, but is no better than guessing one value for all (rev-vdW-DF2 was 30% off, mostly too low, and misses). Without Au and Ag r²SCAN+rVV10's error is 32%, which would miss. The 31 on bare oxides and graphite were 18% off, which passes (rev-vdW-DF2 was 29% off, and misses). The 20 prefactors of desorption were 1.5 decades off, mostly too high, which only just passes, but is no better than guessing one value for all. The 16 free-energy barriers to a first reaction on metals were 26% off, mostly too low, which misses (rev-vdW-DF2 was 26% off, mostly too low, and misses). The 14 free-energy barriers to a layer's decomposition on metals were 51% off, mostly too high, which misses, and is no better than guessing one value for all (rev-vdW-DF2 was 50% off, and misses). The worst was four times too high, in a perfect layer that left its fragments no free site, and 3 more layers gave no value. The 10 chances that a precursor reacts at a collision were 4.2 decades off, too high in 8, which misses, and is no better than guessing one value for all (rev-vdW-DF2 was 4.0 decades off, too high in 8, and misses). About half of those references are our estimates from the dose that saturates a face, whereas the calculation is for its best site. The 12 chances that H₂ or CH₄ reacts at a collision with a metal were 1.6 decades off, too high in 12, which passes (rev-vdW-DF2 was 1.0 decades off, too high in 10, and passes). The 43 full layers' densities were 27% off, which misses. On metals the outcome was right for 42 of 43 molecules that react on heating, and 18 of 27 that leave whole, which misses. Another 5 of its slowest cases hadn't ended. No rate was checked for a precursor of Mo, Ru or Hf, on a native oxide, or for any precursor on a layer. The SiO₂ slab isn't in its lowest form. The values here count from the slab as it was prepared, unless they say otherwise.", "definitions": "Energies are electronic ones, in eV, with no zero-point term. A binding energy, a top and a reaction energy count from the surface and the molecule apart, and are negative where they lie lower. A reaction's top is its highest saddle, or what stands in for one, and its products may lie higher still. Its barrier is that top above the whole molecule's bound state, as it's given. No barrier was searched between that state and the gas or a path's start, so the desorption barrier is taken as the binding's size. A reaction's values are those of the site where its path was followed, and its product may lie lower at another. A table of the fastest reaction's rates takes each method's own fastest at each temperature. But on a layer each reaction's way in from the gas was followed too, and gives the top where it's the harder step. A layer's loss counts from the intact layer, with any co-reactant apart. It's that of one of the better-held molecules, so a weaker one may go sooner, and the last ones later. A method that has no value for it is given r²SCAN+rVV10's in the fates. Those and the uptakes are a freshly dosed layer's, before any co-reactant. A star marks what is bound to the surface, and ·H a molecule or ligand that has taken up a hydrogen.", "rates": {"about": "Rates are by transition-state theory, from each named method's energies on r²SCAN+rVV10's structures, with a value for each temperature. The spread is the range of the methods' logarithms. rev-vdW-DF2 and optB88-vdW are close kin, so their agreement shows little. Gases are ideal, with their translation, rigid rotation, symmetry number and spin. Calculated vibrations are r²SCAN+rVV10's harmonic ones, of the whole molecule and of the surface's light atoms that it engages. A small imaginary one counts as real, and any under 50 cm⁻¹ is raised to that. Vibrations from the clean face are r²SCAN+rVV10's harmonic ones for the same sort of state without the inhibitor, so they leave out any entropy that crowding takes. Estimated vibrations come from a rule of ours, which turns a gas's rigid motions into soft vibrations and is fitted to calculated ones, so their prefactors are only typical ones. On 919 calculated states, most of them outside that fit, it misses the free energy's thermal part by 12% on average (about 13-fold in a rate at 280 °C), and by far more with bulky ligands, so it's shifted to match a like calculated state where there is one. Every site is taken to cover 0.2 nm², to match the calculated one, to ignore its neighbours and to trap each molecule that strikes it while it's empty. Desorption follows from that by detailed balance. “At once” marks a constant over kT/h, about 10¹³ s⁻¹, where this theory fails and no spread is given. A reaction's rate is how fast an unreacted site is converted for good, if that were its only reaction. A product can fall back until its by-product leaves, or until a further step uses it up, which is assumed to take a second. Only the time that a site spends unreacted is counted, so a rate can exceed that step's. A reaction with no barrier, whose product lies below the bound molecule, is taken straight from the gas, with no wait as that molecule, so its rate is an upper limit. A layer's group that leaves as a molecule counts as lost only once it's in the gas. An H atom that splits off an arriving molecule on a metal is assumed not to return. The rate includes the wait for a molecule, so it can't exceed the collisions, and methods that all reach that limit may still differ on the barrier. Tunnelling, other conformers and a weakly bound molecule's free gliding are left out, so the spread isn't the whole error. These are single steps on an ideal face, and not rates of growth.", "celsius": [250, 400, 550], "pressures_Pa": {"precursor": 10, "inhibitor": 100, "co-reactant": 100}}, "surfaces": {"Mo(110)": {"is": "bare Mo(110)", "work_function_eV": {"r²SCAN+rVV10": 4.74}}, "SiO₂": {"is": "amorphous SiO₂ with 4.1 OH per nm²", "note": "This is one patch of 1.5 nm² of one glass, whose sites differ from each other and from other patches'. It has strained small rings, and hollows about 5 Å deep.", "slab's_band_edges_from_the_vacuum_eV": {"r²SCAN+rVV10": {"highest_filled": -8.15, "lowest_empty": -1.93}, "HSE06-D3(BJ)": {"highest_filled": -9.09, "lowest_empty": -1.75}}}}, "precursor_on_the_clean_surfaces": {"Mo(110)": {"cell": "1.12 nm², 64 atoms before the gas, 3×3 k-points and 510 eV", "doubts": ["Some of these results are doubtful; see the notes after them."], "whole_molecule": {"held_by": "4 bonds between its Mo and the face's Mo and 8 bonds between its Cl and the face's Mo", "shortest_distances_Å": {"its Mo to the face's Mo": 2.58, "its Cl to the face's Mo": 2.41}, "its_most_stretched_bond": "Mo–Cl, by 16%", "bader_charge_of_the_bound_molecule_e": -1.8, "binding_energy_eV": {"r²SCAN+rVV10": -6.78, "rev-vdW-DF2": -6.31, "optB88-vdW": -6.23, "spread": "0.55 eV (8%)"}, "vibrations": "calculated", "desorption": {"log10_prefactor_per_second_at_400_C": 17.4, "log10_rate_constant_per_second": {"r²SCAN+rVV10": [-46.6, -32.3, -23.3], "rev-vdW-DF2": [-42.0, -28.8, -20.4], "optB88-vdW": [-41.3, -28.2, -19.9], "spread": [5.3, 4.1, 3.4]}}}, "fastest_reaction_by_r²SCAN+rVV10_at_400_C": {"equation": "MoCl₅ → MoCl₄* + Cl*", "doubts": ["Some of these results are doubtful; see the notes after them."], "sort": "scission of its Mo–Cl bond", "bader_charge_of_the_gas's_atoms_at_its_end_e": -2.19, "reaction_energy_eV": {"r²SCAN+rVV10": -7.56, "rev-vdW-DF2": -6.98, "optB88-vdW": -6.85, "spread": "0.71 eV (9%)"}, "vibrations": "calculated", "notes_on_the_results": {"doubts": ["No barrier was found on the path to its product, so its rate is an upper limit."]}}, "notes_on_the_results": {"doubts": ["The search for poses also met a reacted state (MoCl₅ → MoCl₃* + Cl* + Cl*) at about -7.7 eV in r²SCAN+rVV10, below the bound molecule and every product on the surface that is given. No path to it is given, so the molecule may be held more firmly than these values and rates suggest."]}}, "SiO₂": {"cell": "1.45 nm², 101 atoms before the gas, 1×1 k-points and 540 eV", "whole_molecule": {"held_by": "1 bond between its Mo and the face's O and 1 hydrogen bond between its Cl and the face's H", "shortest_distances_Å": {"its Mo to the face's O": 2.28, "its Cl to the face's H": 2.11}, "bader_charge_of_the_bound_molecule_e": -0.04, "binding_energy_eV": {"r²SCAN+rVV10": -1.08, "rev-vdW-DF2": -0.9, "optB88-vdW": -1.18, "HSE06-D3(BJ)": -1.15, "spread": "0.28 eV (26%)"}, "vibrations": "calculated", "desorption": {"log10_prefactor_per_second_at_400_C": 17.6, "log10_rate_constant_per_second": {"r²SCAN+rVV10": [8.3, 10.4, 11.7], "rev-vdW-DF2": [10.0, 11.7, 12.8], "optB88-vdW": [7.4, 9.7, 11.1], "HSE06-D3(BJ)": [7.6, 9.9, 11.3], "spread": [2.6, 2.0, 1.7]}}}, "fastest_reaction_by_r²SCAN+rVV10_at_400_C": {"equation": "O–H* + MoCl₅ → O–MoCl₄* + HCl", "doubts": ["Some of these results are doubtful; see the notes after them."], "sort": "exchange of its Cl with the face's O–H", "lengths_at_its_top_Å": {"O–H, parting": 1.83, "H–Cl, forming": 1.31, "Mo–O, forming": 1.96}, "reaction_energy_with_the_by_product_in_the_gas_eV": {"r²SCAN+rVV10": -0.2, "rev-vdW-DF2": -0.15, "optB88-vdW": -0.4, "HSE06-D3(BJ)": -0.35, "spread": "0.25 eV (125%)"}, "the_same_with_the_product_settled_to_a_lower_form_which_the_rates_do_not_use_eV": {"r²SCAN+rVV10": -0.67, "rev-vdW-DF2": -0.5, "optB88-vdW": -0.65, "HSE06-D3(BJ)": -0.72, "spread": "0.22 eV (33%)"}, "desorption_barrier_of_the_by_product_eV": {"r²SCAN+rVV10": 0.34, "rev-vdW-DF2": 0.31, "optB88-vdW": 0.4, "HSE06-D3(BJ)": 0.37, "spread": "0.09 eV (26%)"}, "vibrations": "calculated", "log10_prefactor_per_second_at_400_C": 13.3, "notes_on_the_results": {"doubts": ["Another proposed path, which might be lower, came to nothing in DFT."]}}, "other_reactions": [{"equation": "MoCl₅ → MoCl₄* + Cl*", "no_result": "DFT followed it, but its top, its product or its rate was unsound, so its values are left out. As calculated it wasn't clearly faster than those that are given, though it might be."}]}}, "inhibitor_on_the_clean_surfaces": {"Mo(110)": {"cell": "1.12 nm², 64 atoms before the gas, 3×3 k-points and 510 eV", "doubts": ["Some of these results are doubtful; see the notes after them."], "whole_molecule": {"held_by": "1 bond between its N and the face's Mo", "shortest_distances_Å": {"its N to the face's Mo": 2.43}, "its_most_stretched_bond": "Si–N, by 5%", "bader_charge_of_the_bound_molecule_e": -0.17, "binding_energy_eV": {"r²SCAN+rVV10": -1.66, "rev-vdW-DF2": -1.4, "optB88-vdW": -1.51, "spread": "0.26 eV (16%)"}, "vibrations": "calculated", "desorption": {"log10_prefactor_per_second_at_400_C": 19.7, "log10_rate_constant_per_second": {"r²SCAN+rVV10": [4.2, 7.7, 9.9], "rev-vdW-DF2": [6.7, 9.7, 11.5], "optB88-vdW": [5.7, 8.9, 10.8], "spread": [2.5, 2.0, 1.6]}}}, "fastest_reaction_by_r²SCAN+rVV10_at_400_C": {"equation": "SiMe₂(nBu)(NMe₂) → C₈H₂₀NSi* + H*, by C–H scission", "doubts": ["Some of these results are doubtful; see the notes after them."], "sort": "scission of one of its C–H bonds", "lengths_at_its_top_Å": {"C–H, parting": 1.49}, "bader_charge_of_the_gas's_atoms_at_its_end_e": -1.16, "reaction_energy_eV": {"r²SCAN+rVV10": -2.62, "rev-vdW-DF2": -2.28, "optB88-vdW": -2.29, "spread": "0.34 eV (13%)"}, "vibrations": "calculated", "log10_prefactor_per_second_at_400_C": 12.6, "notes_on_the_results": {"doubts": ["By r²SCAN+rVV10 at 400 °C its H could return within a second, so its rate holds only if that H is carried off.", "On its path the molecule comes near its periodic image, so the values include that contact.", "Its reaction energy is that of a lower form of the product, to which no way was calculated."]}}, "other_reactions": [{"equation": "SiMe₂(nBu)(NMe₂) → SiMe₂(nBu)* + NMe₂*", "doubts": ["Some of these results are doubtful; see the notes after them."], "r²SCAN+rVV10": {"reaction_energy_eV": -2.38}, "notes_on_the_results": {"doubts": ["At 400 °C its product mostly falls back.", "On its path the molecule comes near its periodic image, so the values include that contact.", "Its reaction energy is that of a lower form of the product, to which no way was calculated."]}}], "notes_on_the_results": {"doubts": ["The bound molecule comes within 2.4 Å of its periodic image, so its energy includes that contact."]}}, "SiO₂": {"cell": "1.45 nm², 101 atoms before the gas, 1×1 k-points and 540 eV", "whole_molecule": {"held_by": "1 hydrogen bond between its N and the face's H", "shortest_distances_Å": {"its N to the face's H": 1.46}, "its_most_stretched_bond": "Si–N, by 4%", "bader_charge_of_the_bound_molecule_e": 0.16, "binding_energy_eV": {"r²SCAN+rVV10": -1.21, "rev-vdW-DF2": -1.17, "optB88-vdW": -1.47, "HSE06-D3(BJ)": -1.28, "ωB97M-V": -1.17, "spread": "0.30 eV (25%)"}, "vibrations": "calculated", "desorption": {"log10_prefactor_per_second_at_400_C": 19.4, "log10_rate_constant_per_second": {"r²SCAN+rVV10": [8.6, 11.0, 12.5], "rev-vdW-DF2": [9.0, 11.4, 12.8], "optB88-vdW": [6.1, 9.1, 10.9], "HSE06-D3(BJ)": [7.9, 10.5, 12.1], "ωB97M-V": [9.0, 11.3, 12.8], "spread": [2.9, 2.3, 1.9]}}}, "fastest_reaction_by_r²SCAN+rVV10_at_400_C": {"equation": "O–H* + SiMe₂(nBu)(NMe₂) → O–SiMe₂(nBu)* + HNMe₂", "sort": "exchange of its NMe₂ with the face's O–H", "lengths_at_its_top_Å": {"O–H, parting": 1.63, "H–N, forming": 1.02, "Si–O, forming": 1.86}, "reaction_energy_with_the_by_product_in_the_gas_eV": {"r²SCAN+rVV10": -1.2, "rev-vdW-DF2": -1.11, "optB88-vdW": -1.33, "HSE06-D3(BJ)": -1.29, "ωB97M-V": -1.23, "spread": "0.22 eV (18%)"}, "desorption_barrier_of_the_by_product_eV": {"r²SCAN+rVV10": 0.33, "rev-vdW-DF2": 0.29, "optB88-vdW": 0.4, "HSE06-D3(BJ)": 0.33, "ωB97M-V": 0.34, "spread": "0.11 eV (33%)"}, "vibrations": "calculated", "log10_prefactor_per_second_at_400_C": 11.8}, "other_reactions": [{"equation": "SiMe₂(nBu)(NMe₂) → SiC₈H₂₁N(H)*, with what it took from the face in brackets", "doubts": ["Some of these results are doubtful; see the notes after them."], "r²SCAN+rVV10": {"reaction_energy_eV": -1.52}, "notes_on_the_results": {"doubts": ["At 400 °C its product mostly falls back.", "Its saddle is very loose, or another motion's."]}}]}}, "inhibitor_layers": {"Mo(110)": {"form": "a layer of SiC₈H₂₀N from SiMe₂(nBu)(NMe₂), held by C–Mo and N–Mo bonds (SiMe₂(nBu)(NMe₂) → SiC₈H₂₀N* + ½ H₂)", "doubts": ["Some of these results are doubtful; see the notes after them."], "molecules_in_the_cell": 3, "molecules_per_nm2": 2.0, "height_Å": 6.8, "bonds_to_the_face": {"C–Mo": {"for_each_molecule": 2.3, "mean_Å": 2.37}, "N–Mo": {"for_each_molecule": 1.0, "mean_Å": 2.41}}, "share_of_the_face_hidden_from_above": 0.95, "widest_opening_from_above_Å": 1.3, "widest_opening_with_one_missing_Å": 3.0, "energy_of_adding_the_first_eV": {"r²SCAN+rVV10": -1.95, "rev-vdW-DF2": -1.73, "optB88-vdW": -1.74, "spread": "0.22 eV (11%)"}, "loss_by_heat": {"equation": "C₈H₂₀NSi* → CH₂* + C₇H₁₈NSi*", "doubts": ["Only the scission of one of each molecule's Si–C bonds was searched. Its other bonds may part far sooner.", "Some of these results are doubtful; see the notes after them."], "reaction_energy_eV": {"r²SCAN+rVV10": -0.3, "rev-vdW-DF2": -0.22, "optB88-vdW": -0.12, "spread": "0.18 eV (60%)"}, "vibrations": "estimated", "log10_rate_of_crossing_its_top_per_molecule_per_second": {"r²SCAN+rVV10": [10.5, 11.2, 11.6], "rev-vdW-DF2": [10.5, 11.2, 11.6], "optB88-vdW": [9.5, 10.4, 11.0], "spread": [1.0, 0.8, 0.6]}, "notes_on_the_results": {"doubts": ["By r²SCAN+rVV10 at 400 °C its product mostly falls back, so its rate of crossing is an upper limit on its decomposing by this path.", "Its top has no imaginary vibration among the atoms that were moved, so it's very flat, or needs more of the face to move.", "In C₈H₂₀NSi* → CH₂* + C₇H₁₈NSi* nothing was followed to the gas. Its products lie where the path ended, which may be far above their lowest places. So the molecule may decompose nearly as fast as it crosses that top."]}}, "notes_on_the_results": {"doubts": ["The program warned of the cell with 4 molecules (density in vacuum)."]}}, "SiO₂": {"form": "a layer of SiC₆H₁₅ from SiMe₂(nBu)(NMe₂), held by Si–O bonds, in place of some of the face's H (SiMe₂(nBu)(NMe₂) + H* → SiC₆H₁₅* + C₂H₇N)", "molecules_in_the_cell": 3, "molecules_per_nm2": 2.1, "height_Å": 4.3, "bonds_to_the_face": {"Si–O": {"for_each_molecule": 1.0, "mean_Å": 1.68}}, "share_of_the_face_hidden_from_above": 0.86, "widest_opening_from_above_Å": 1.8, "widest_opening_with_one_missing_Å": 5.6, "face's_protons_left_in_the_cell": {"O–H": 3}, "energy_of_adding_the_first_eV": {"r²SCAN+rVV10": -1.31, "rev-vdW-DF2": -1.19, "optB88-vdW": -1.46, "HSE06-D3(BJ)": -1.39, "ωB97M-V": -1.35, "spread": "0.27 eV (21%)"}, "loss_by_heat": {"equation": "C₆H₁₅OSi* + H* → C₆H₁₆OSi", "doubts": ["Some of these results are doubtful; see the notes after them."], "reaction_energy_with_the_by_product_in_the_gas_eV": {"r²SCAN+rVV10": 2.97, "rev-vdW-DF2": 2.71, "optB88-vdW": 3.21, "HSE06-D3(BJ)": 3.0, "ωB97M-V": 3.1, "spread": "0.50 eV (17%)"}, "vibrations": "calculated and estimated", "log10_rate_per_molecule_per_second": {"r²SCAN+rVV10": [-7.8, -2.3, 0.7], "rev-vdW-DF2": [-5.3, -0.7, 2.0], "optB88-vdW": [-10.1, -3.5, 0.6], "HSE06-D3(BJ)": [-8.1, -2.1, 1.0], "ωB97M-V": [-9.0, -2.8, 0.7], "spread": [4.8, 2.8, 1.4]}, "notes_on_the_results": {"doubts": ["A stretch of its way has no located saddle, and a higher one may lie there.", "Its top has no imaginary vibration among the atoms that were moved, so it's very flat, or needs more of the face to move.", "One of its bonds parts where no saddle was located, so its saddle is that of another stage."]}}, "loss_by_H₂": {"equation": "C₆H₁₅Si* + H₂ → C₆H₁₆Si + H*", "reaction_energy_with_the_by_product_in_the_gas_eV": {"r²SCAN+rVV10": 1.74, "rev-vdW-DF2": 1.66, "optB88-vdW": 2.01, "HSE06-D3(BJ)": 1.72, "ωB97M-V": 1.81, "spread": "0.35 eV (20%)"}, "vibrations": "calculated", "log10_rate_per_molecule_per_second": {"r²SCAN+rVV10": [-21.5, -16.0, -12.5], "rev-vdW-DF2": [-20.6, -15.3, -11.9], "optB88-vdW": [-21.0, -15.6, -12.2], "HSE06-D3(BJ)": [-21.5, -16.0, -12.5], "ωB97M-V": [-22.7, -16.9, -13.2], "spread": [2.1, 1.6, 1.3]}}}}, "precursor_on_a_full_layer": {"Mo(110)": {"note": "These take the layer as given, though r²SCAN+rVV10 doesn't show it to stay at 250 or 400 or 550 °C.", "cell": "1.54 nm², with 178 atoms in the slab and its layer, 2×2 k-points and a cutoff of 510 eV", "doubts": ["Some of these results are doubtful; see the notes after them."], "not_searched": ["No further reaction was searched, since in the learned potential the precursor reacts freely with the face itself."], "whole_molecule": {"held_by": "the charge that it has traded with the surface, with no bond or hydrogen bond, going by distances", "shortest_distances_Å": {"its Cl to an inhibitor's H": 2.48}, "height_of_its_Mo_above_the_undisturbed_layer's_highest_heavy_atom_Å": -0.4, "bader_charge_of_the_bound_molecule_e": -0.9, "binding_energy_eV": {"r²SCAN+rVV10": -2.58, "rev-vdW-DF2": -2.06, "optB88-vdW": -2.3, "spread": "0.52 eV (20%)"}, "vibrations": "estimated", "desorption": {"log10_prefactor_per_second_at_400_C": 16.8, "log10_rate_constant_per_second": {"r²SCAN+rVV10": [-6.6, -1.4, 1.9], "rev-vdW-DF2": [-1.6, 2.5, 5.1], "optB88-vdW": [-3.9, 0.7, 3.6], "spread": [5.0, 3.9, 3.2]}}}, "fastest_reaction_by_r²SCAN+rVV10_at_400_C": {"equation": "MoCl₅ → MoCl₄* + Cl*, where the product has changes beyond this equation (1 more Cl parted from the Mo)", "doubts": ["Some of these results are doubtful; see the notes after them."], "sort": "scission of its Mo–Cl bond", "reaction_energy_eV": {"r²SCAN+rVV10": -6.5, "rev-vdW-DF2": -5.98, "optB88-vdW": -5.97, "spread": "0.53 eV (8%)"}, "vibrations": "from the clean face and estimated", "notes_on_the_results": {"doubts": ["No barrier was found on the path to its product, so its rate is an upper limit.", "That nothing hinders its way from the gas is the learned potential's finding alone.", "The search moved inhibitors by up to 4.8 Å across the face, and the energies include that. No barrier to those moves was calculated, so the layer may block more than this shows.", "Other bonds changed too, or an inhibitor was pushed up, and the energies include that."]}}, "notes_on_the_results": {"doubts": ["The bound precursor is partly or wholly an ion, with no bond to the face or the layer. Such ions repel, so this binding holds only for about one to a cell, and doesn't show that they would fill the sites. No hybrid checked that transfer of charge, which semilocal functionals tend to overstate."]}}, "SiO₂": {"note": "These take the layer as given, though r²SCAN+rVV10 doesn't show it to stay at 550 °C.", "cell": "1.45 nm², with 164 atoms in the slab and its layer, 1×1 k-points and a cutoff of 540 eV", "not_searched": ["The clean face's reaction MoCl₅ → MoCl₄* + Cl* wasn't searched here."], "whole_molecule": {"held_by": "no bond or hydrogen bond, going by distances", "shortest_distances_Å": {"its Cl to the face's Si": 3.53}, "height_of_its_Mo_above_the_undisturbed_layer's_highest_heavy_atom_Å": -1.0, "bader_charge_of_the_bound_molecule_e": -0.02, "binding_energy_eV": {"r²SCAN+rVV10": -0.67, "rev-vdW-DF2": -0.61, "optB88-vdW": -0.88, "HSE06-D3(BJ)": -0.83, "spread": "0.27 eV (40%)"}, "vibrations": "estimated", "desorption": {"log10_prefactor_per_second_at_400_C": 16.5, "log10_rate_constant_per_second": {"r²SCAN+rVV10": [11.4, 12.6, "at once"], "rev-vdW-DF2": [12.1, 13.1, "at once"], "optB88-vdW": [9.5, 11.1, 12.1], "HSE06-D3(BJ)": [10.0, 11.5, 12.4], "spread": [2.6, 2.0, null]}}}, "other_reactions": [{"equation": "O–[C₆H₁₅Si]* + MoCl₅ → O–MoCl₄* + [C₆H₁₅Si]Cl, where the inhibitor's group is in square brackets", "doubts": ["Some of these results are doubtful; see the notes after them."], "r²SCAN+rVV10": {"reaction_energy_with_the_by_product_in_the_gas_eV": 0.36}, "notes_on_the_results": {"doubts": ["Its saddle wasn't followed down to the reactants and the products."]}}]}}, "precursor_on_a_layer_with_one_molecule_missing": {"Mo(110)": {"note": "These take the layer as given, though r²SCAN+rVV10 doesn't show it to stay at 250 or 400 or 550 °C.", "cell": "1.54 nm², with 148 atoms in the slab and its layer, 2×2 k-points and a cutoff of 510 eV", "not_searched": ["No further reaction was searched, since in the learned potential the precursor reacts freely with the face itself."], "whole_molecule": {"held_by": "bonding of its Mo to the face's Mo and bonding of its Cl to the face's Mo", "shortest_distances_Å": {"its Mo to the face's Mo": 2.53}, "height_of_its_Mo_above_the_undisturbed_layer's_highest_heavy_atom_Å": -2.6, "bader_charge_of_the_bound_molecule_e": -2.17, "binding_energy_eV": {"r²SCAN+rVV10": -6.77, "rev-vdW-DF2": -6.25, "optB88-vdW": -6.22, "spread": "0.55 eV (8%)"}, "vibrations": "estimated", "desorption": {"log10_prefactor_per_second_at_400_C": 18.1, "log10_rate_constant_per_second": {"r²SCAN+rVV10": [-45.9, -31.6, -22.6], "rev-vdW-DF2": [-40.8, -27.7, -19.4], "optB88-vdW": [-40.6, -27.5, -19.2], "spread": [5.3, 4.1, 3.4]}}}, "fastest_reaction_by_r²SCAN+rVV10_at_400_C": {"equation": "MoCl₅ → its products* (Mo–Cl parted)", "doubts": ["Some of these results are doubtful; see the notes after them."], "sort": "the reaction of a pose as DFT relaxed it", "reaction_energy_eV": {"r²SCAN+rVV10": -7.52, "rev-vdW-DF2": -6.97, "optB88-vdW": -6.93, "spread": "0.59 eV (8%)"}, "vibrations": "estimated", "notes_on_the_results": {"doubts": ["No barrier was found on the path to its product, so its rate is an upper limit.", "That nothing hinders its way from the gas is the learned potential's finding alone."]}}, "other_reactions": [{"doubts": ["Some of these results are doubtful; see the notes after them."], "r²SCAN+rVV10": {"reaction_energy_eV": -7.72}, "notes_on_the_results": {"doubts": ["Its top is a constrained structure, and no saddle.", "Its top is a structure with its reacting bonds held near the proposed lengths, since DFT's own scan from there met no smooth crest (a tenth of such scans rose by over 0.2 eV and then fell).", "Other bonds changed too, or an inhibitor was pushed up, and the energies include that."]}}]}, "SiO₂": {"note": "These take the layer as given, though r²SCAN+rVV10 doesn't show it to stay at 550 °C.", "cell": "1.45 nm², with 143 atoms in the slab and its layer, 1×1 k-points and a cutoff of 540 eV", "not_searched": ["The clean face's reaction MoCl₅ → MoCl₄* + Cl* wasn't searched here."], "whole_molecule": {"held_by": "hydrogen bonding of its Cl to the face's H", "shortest_distances_Å": {"its Cl to the face's H": 2.32}, "height_of_its_Mo_above_the_undisturbed_layer's_highest_heavy_atom_Å": -2.5, "bader_charge_of_the_bound_molecule_e": 0.01, "binding_energy_eV": {"r²SCAN+rVV10": -0.68, "rev-vdW-DF2": -0.63, "optB88-vdW": -0.91, "HSE06-D3(BJ)": -0.87, "spread": "0.28 eV (41%)"}, "vibrations": "estimated", "desorption": {"log10_prefactor_per_second_at_400_C": 16.5, "log10_rate_constant_per_second": {"r²SCAN+rVV10": [11.4, 12.6, "at once"], "rev-vdW-DF2": [11.9, 13.0, "at once"], "optB88-vdW": [9.2, 10.8, 11.9], "HSE06-D3(BJ)": [9.5, 11.1, 12.1], "spread": [2.7, 2.2, null]}}}, "fastest_reaction_by_r²SCAN+rVV10_at_400_C": {"equation": "O–H* + MoCl₅ → O–MoCl₄* + HCl", "sort": "exchange of its Cl with the face's O–H", "lengths_at_its_top_Å": {"O–H, parting": 1.3, "H–Cl, forming": 1.47, "Mo–O, forming": 2.03}, "reaction_energy_with_the_by_product_in_the_gas_eV": {"r²SCAN+rVV10": -0.25, "rev-vdW-DF2": -0.18, "optB88-vdW": -0.38, "HSE06-D3(BJ)": -0.45, "spread": "0.27 eV (108%)"}, "desorption_barrier_of_the_by_product_eV": {"r²SCAN+rVV10": 0.36, "rev-vdW-DF2": 0.34, "optB88-vdW": 0.41, "HSE06-D3(BJ)": 0.36, "spread": "0.07 eV (19%)"}, "vibrations": "calculated and from the clean face and estimated", "log10_prefactor_per_second_at_400_C": 11.6}, "other_reactions": [{"equation": "O–[C₆H₁₅Si]* + MoCl₅ → O–MoCl₄* + [C₆H₁₅Si]Cl, where the inhibitor's group is in square brackets", "r²SCAN+rVV10": {"reaction_energy_with_the_by_product_in_the_gas_eV": 0.17}}]}}, "comparison": {"about": "These are calculated steps on ideal slabs, and no forecast of whether or where a film grows, even where the methods agree. A rule that we built on such steps called 22 of 50 published cases of selective deposition rightly (44%), where always saying “no selectivity” gets 25. What follows comes from the same states as the rates above. The precursor's uptake is how often an empty site gains it for at least a second. Where the bound molecule stays that long, every collision is assumed to count, less any that a calculated saddle before that state turns back. Otherwise it's the collisions times the chance of its likeliest reaction that leaves its central atom there. It has a range where a product can fall back or carry that atom off, or where the whole molecule, if it ignored its neighbours, would fill most sites but leaves within a second, as the further step that uses that state up takes a second or no time. Where r²SCAN+rVV10 has a by-product leave within that second, its calculated exit is the further step, and gives no range. By our own criterion the inhibitor stays where a lone molecule takes the layer's form within 100 s at 100 Pa, and then can't return to the gas within a second. A form that loses an H to a metal, or an acidic one to a bare metallic nitride's N or a metal's adsorbed O (whose hop to the metal is assumed), stays instead unless it's over 0.2 eV uphill in free energy, with that H adsorbed or gone as H₂ at 0.1 Pa, and always where we lack the H's energy. The layer is then taken to be complete, unless heat removes one of its molecules, or takes one over the top of a scission on a metal (other than a β hydrogen's), within a second, which may only thin it, and the precursor then has no rate. Nor has it where a form that wouldn't last crosses such a top, or loses one of two fragments other than H, sooner than it returns to the gas. Otherwise, where no form stays the surface is taken to be clean, though a few molecules may still break there, and where only another form does, whose layer wasn't calculated, the precursor has no rate. A layer is full by our own cut-off on what a further molecule gains, and a missing molecule's site is as it was before the inhibitor came. Further bonds, cross-links and reactions of a molecule's leftover ligands are left out, and only a few sorts of loss were searched. A form that has given off a by-product is assumed not to return, though on a hydroxylated oxide it might, by taking a neighbouring OH's proton.", "the_inhibitor's_fate": {"Mo(110)": {"note": "These leave out a possible way of decomposing, which wasn't searched.", "r²SCAN+rVV10": ["thins or decomposes", "thins or decomposes", "thins or decomposes"], "rev-vdW-DF2": ["thins or decomposes", "thins or decomposes", "thins or decomposes"], "optB88-vdW": ["thins or decomposes", "thins or decomposes", "thins or decomposes"]}, "SiO₂": {"r²SCAN+rVV10": ["stays", "stays", "thins or decomposes"], "rev-vdW-DF2": ["stays", "stays", "thins or decomposes"], "optB88-vdW": ["stays", "stays", "thins or decomposes"], "HSE06-D3(BJ)": ["stays", "stays", "thins or decomposes"], "ωB97M-V": ["stays", "stays", "thins or decomposes"]}}, "log10_of_the_precursor's_uptake_on_Mo(110)_over_that_on_SiO₂": {"without the inhibitor": {"r²SCAN+rVV10": [1.0, 1.8, 2.2], "rev-vdW-DF2": [2.0, 2.5, 2.8], "optB88-vdW": [0.0, 0.4, 1.0], "spread": [2.0, 2.1, 1.8]}}, "at_400_C": {"the inhibitor": "By r²SCAN+rVV10, on Mo(110) the inhibitor thins or decomposes, and on SiO₂ it stays. On Mo(110) the layer's form lasts only if the H that it loses is carried off. On Mo(110) heat breaks up a better-held molecule of the layer in very roughly 10^-11 s (C₈H₂₀NSi* → CH₂* + C₇H₁₈NSi*, -0.3 eV), though its fragments may rejoin. What that leaves can differ from the calculated gap. On SiO₂ heat removes a better-held molecule of the layer in very roughly 10^2 s (C₆H₁₅OSi* + H* → C₆H₁₆OSi, +3.0 eV). What that leaves can differ from the calculated gap. On SiO₂ one more molecule would still lower the free energy, by about 0.8 eV, so a real layer may be denser, and may block better.", "without the inhibitor": "By r²SCAN+rVV10, on Mo(110) the precursor binds by 6.8 eV and stays, and is assumed to be taken up at every collision, which is an upper limit, as any barrier on its way in is left out. On SiO₂ the precursor is taken up by reacting (O–H* + MoCl₅ → O–MoCl₄* + HCl), at about 10^2 s⁻¹. On SiO₂ that reaction may have an easier way than the one that is given, so the rate may be too low. Its calculated uptake is at least tenfold faster on Mo(110) by r²SCAN+rVV10 and rev-vdW-DF2, but within tenfold on the two by optB88-vdW. It's over 1 s⁻¹ on both by all 3 methods."}}, "run_times": {"about": "Measured hours of all the calculations that this pair draws on, most of which other records share. A card is a GPU.", "programs": ["dft", "dft", "PET-MAD-S 1.6.0", "simple-dftd3 1.7"], "r²SCAN+rVV10": {"core_hours": 2317.86}, "rev-vdW-DF2": {"core_hours": 190.69}, "optB88-vdW": {"core_hours": 161.2}, "HSE06-D3(BJ)": {"core_hours": 76.39, "card_hours": 0.09}, "ωB97M-V": {"core_hours": 106.23, "card_hours": 0.06}, "searches, and other runs": {"core_hours": 539.25, "card_hours": 0.2}}}